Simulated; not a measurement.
{"formula": "VSe2", "space_group": "P-6m2", "property": "refractive index and optical absorption", "method": {"name": "r²SCAN+rVV10 by independent particles, moved to HSE06's gap, without excitons, local fields, phonons or spin–orbit coupling", "program": "dft", "known_error": "We have no test on magnets, and in our tests on 54 other crystals with direct gaps over 1.2 eV, it missed the refractive index measured below the gap by 3% on average."}, "notes": ["In a magnet one shift for all transitions is crude, and those within an ion's own shell, which colour many such crystals, are missing. Local fields would lower the index and the absorption most for light polarised perpendicular to its layers. In our tests on four layered semiconductors, that index less the one within the layers was 0.2 to 0.6 too high, so a large birefringence may be half the real one, and a small one many times too small or of the wrong sign.", "HSE06 can open a false gap in a magnetic chalcogenide, pnictide or intermetallic compound of V, Cr, Fe, Co or Ni that is really a metal, or make a real gap far too wide: in one of our tests three times the measured one.", "The onsets share the error of HSE06's gap. In our tests on 44 magnetic insulators of 3d metals, HSE06 missed the measured gap, mostly an edge of absorption, by 0.7 eV on average, and was usually too wide.", "The remaining notes are on the crystal's structure and ground state.", "r²SCAN+rVV10 can choose the wrong magnetic order, or give one to a crystal that really has none."], "caution": "The crystal's structure or ground state is in some doubt; see the notes after the results.", "structure": {"cell": {"a": 3.337, "c": 25.548}, "sites": [["V", "1a", 0, 0, 0], ["V", "1d", "1/3", "2/3", 0.5], ["V", "2g", 0, 0, 0.2498], ["Se", "2g", 0, 0, 0.4381], ["Se", "2h", "1/3", "2/3", 0.0619], ["Se", "2i", "2/3", "1/3", 0.188], ["Se", "2i", "2/3", "1/3", 0.3118]], "relaxed_in": "r²SCAN+rVV10", "starting_structure": "a guess, made by putting other elements into another crystal's structure, and relaxing or resizing it with learned potentials"}, "values": {"refractive_index_at_long_wavelengths": 3.89, "electronic_permittivity": 15.1, "refractive_index_at_589_nm": 4.12, "refractive_index_at_589_nm_by_polarisation": {"across c": 4.31, "along c": 3.71}, "birefringence_at_long_wavelengths": 0.753, "birefringence_at_589_nm": 0.602, "abbe_number": null, "onset_of_direct_absorption_at_1_per_μm_eV": 0.89, "onset_above_band_gap_eV": 0.26, "onset_of_direct_absorption_at_10_per_μm_eV": 1.51, "direct_absorption_at_589_nm_per_μm": 39, "efficiency_of_an_ideal_solar_cell_0.5_μm_thick_by_direct_absorption_percent": 17.2}, "ground_state": {"method": "r²SCAN+rVV10", "program": "dft", "energy_above_hull_meV_per_atom": 6, "magnetic_order": "ferrimagnetic", "kind_of_order_is_decided_in_this_method": false}, "notes_on_the_results": {"notes": ["Every transition is moved up by 0.28 eV, which makes the least direct gap 0.83 eV, as in HSE06. The band gap in HSE06 is 0.63 eV, and without phonons nothing is absorbed between the two.", "The transition across r²SCAN+rVV10's least direct gap, at K, is forbidden or nearly so: its Kane energy 2|p|²/m is under 0.01 eV. The first transition at that point whose mean Kane energy is 1 eV or more lies 0.09 eV higher.", "Some polarisation reaches 1 per μm at 0.89 eV, and at 1.45 eV all of them do, a spread of 0.56 eV. By axis, it is first reached at 0.89 eV across c and 1.45 eV along c.", "Up to 8 eV, the mean ε₂, smoothed by 0.1 eV, has peaks of 13 at 1.8 eV and 18 at 3.8 eV.", "Light of 589 nm lies above the direct gap, so the index there is the real part of a complex one, which we haven't tested and which can change fast with the wavelength. The mean index doesn't rise from 656 nm to 486, where it is 3.81 and 3.19, so it has no Abbe number.", "Sunlight (AM1.5G) offers 61.2 mA/cm² above the band gap of 0.63 eV, of which a film 500 nm thick on a mirror, with no reflection at its front, absorbs 52.1 by direct transitions. With only the radiative loss of a perfect absorber with that gap, a film's efficiency would be 17.2%.", "The remaining notes are on the crystal's structure and ground state.", "The crystal's relaxation moved far from the starting structure.", "The magnetic order is undecided, since the lowest states are too close to rank with confidence. Its opposed V moments are equal, as in an antiferromagnet, and it counts as ferrimagnetic only because no symmetry relates their sites.", "Calculated moments can open a gap as narrow as this crystal's in one that is really a metal, as r²SCAN's do in TaSe₂, though a real gap may also be wider."]}, "run_times": {"this_property": ["HSE06 single point with band energies, 3 runs (12 atoms, 36 k-points, spin-polarised): from 63 s to 1.9 min (both of those: bands at 4 k-points) on 16 vCPUs (AMD EPYC), summing to 4.3 min.", "PBEsol+U single point, with its SCF unconverged (12 atoms, 25 k-points, spin-polarised): 65 s on 4 vCPUs (AMD EPYC).", "PBEsol+U single point (12 atoms, 25 k-points, spin-polarised): 2.0 min on 4 vCPUs (AMD EPYC).", "PBEsol+U search for the lowest filling of the orbitals (12 atoms, 25 k-points, spin-polarised, light settings): 5.0 min on 4 vCPUs (AMD EPYC).", "PBEsol+U single point (12 atoms, 25 k-points, spin-polarised): 13 s on 4 vCPUs (AMD EPYC).", "r²SCAN+rVV10 single point with independent-particle optics (12 atoms, 242 k-points, 158 bands, k·p interpolation between the k-points, spin-polarised): 52 s on 16 vCPUs (AMD EPYC).", "r²SCAN+rVV10 single point with independent-particle optics (12 atoms, 242 k-points, 1 k-point for the optics, 38 empty bands, spin-polarised): 62 s on 16 vCPUs (AMD EPYC).", "Together these used 2.2 vCPU-hours."]}}